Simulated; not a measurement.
{"formula": "RuSe2", "space_group": "Pa-3", "property": "relaxed structure and formation energy", "method": {"name": "r²SCAN", "program": "dft", "known_error": "On compounds other than oxides and halides in our tests, it missed measured formation enthalpies by 0.06 eV per atom and volumes by 1.6% on average. Its competing phases and elements may have used any of our builds. Put on one zero, their energies agreed within 0.13 meV per atom in nine of ten, but about one magnetic run in fifty ended in another state."}, "notes": ["A learned potential took the relaxation's first steps, and DFT finished it. No distortion of lower symmetry was looked for, except any that an order of spins or orbitals brings, so the crystal may be unstable against one.", "The hull is built from a list of measured and predicted phases of these elements, in the same method. Most of those were relaxed by a learned potential and then loosely by DFT, which in a few left the potential's cell as it was.", "In our tests the cohesive energies of 22 transition metals missed by 0.4 eV per atom on average, and a compound carries its elements' errors in proportion.", "The formation energy is relative to hcp Ru and trigonal Se."], "caution": "Some of these results are doubtful; see the notes after them.", "structure": {"cell": {"a": 5.971}, "sites": [["Ru", "4a", 0, 0, 0], ["Se", "8c", 0.3803, 0.3803, 0.3803]], "relaxed_in": "r²SCAN", "before_relaxation": {"source": "a measured one from the Crystallography Open Database", "space_group": "Pa-3", "cell": {"a": 5.934}, "sites": [["Ru", "4a", 0, 0, 0], ["Se", "8c", 0.3807, 0.3807, 0.3807]]}}, "values": {"formation_energy_eV_per_atom": -0.524, "energy_above_hull_meV_per_atom": 0, "cohesive_energy_eV_per_atom": 4.31, "band_gap_eV": 0.5, "gap_is_direct": false, "least_direct_gap_eV": 0.81, "density_g_per_cm3": 8.08, "volume_Å3_per_atom": 17.74, "magnetic_order": "none", "dimensions_of_bonding": 3, "is_polar": false, "nearest_neighbours_Å": {"Se–Se": 2.48, "Ru–Se": 2.49}, "neighbours": {"Ru": "6 Se at 2.49 Å [RuSe₆ octahedron, angles 85 to 95°]", "Se": "1 Se at 2.48 Å and 3 Ru at 2.49 Å"}, "lowest_mixture_of_other_formulas": [{"formula": "Ru3Se8", "space_group": "R-3", "share_of_atoms": 0.733, "formation_energy_eV_per_atom": -0.361, "structure_is_from": "Alexandria"}, {"formula": "RuSe", "space_group": "P4/nmm", "share_of_atoms": 0.267, "formation_energy_eV_per_atom": -0.273, "structure_is_by_analogy": true}], "energy_above_that_mixture_meV_per_atom": -186}, "measured": ["Measured at an unlisted temperature: a = 5.934 Å (Lutz et al., Acta Crystallographica C, 1990; COD 9014395). The relaxed volume is 1.9% larger. In the measured cell, the relaxed fractional coordinates put every atom within 0.01 Å of its measured place.", "The measured enthalpy of formation is −0.56 eV per atom, at 298 K, from decomposition pressures, taken here to be of the form with space group Pa-3 (Svendsen et al., The Journal of Chemical Thermodynamics, 1987).", "The measured band gap is 0.76 eV, at an unstated temperature, taken here to be of the form with space group Pa-3 (quoted by Ersan et al., Physical Review B, 2016).", "The measured heat capacity is 23.32 J/(K·mol of atoms), at 298 K, by adiabatic calorimetry (Tyurin et al., Inorganic Materials, 2023).", "The measured standard entropy is 26.87 J/(K·mol of atoms), at 298 K, by adiabatic calorimetry (Tyurin et al., Inorganic Materials, 2023).", "The measured linear thermal expansion is (8.87 ± 0.9) × 10⁻⁶/K, at 298 K, by x-ray diffraction, on a powder (Svendsen et al., The Journal of Chemical Thermodynamics, 1987).", "A measured enthalpy of formation is usually for about 298 K, and from the elements in their standard states. It includes zero-point motion and the heat that the compound and its elements take up from 0 K, which a calculated formation energy leaves out.", "A measured gap includes the effects of vibrations and of spin–orbit coupling, which usually narrow it, and an optical one is lower again by the exciton's binding. Where the gap is indirect, a value that isn't said to be direct or indirect may be the lowest direct gap.", "Measured: cohesive energy 4.59 eV per atom (heats of formation).", "Measured: density 8.25 g/cm³ (pyrite).", "Measured: formation enthalpy -161.5 kJ/mol, or -0.5579 eV/atom (pyrite type, 298 K).", "Measured: formation enthalpy -0.5599 eV/atom (298.15 K, static decomposition pressures).", "Measured: formation enthalpy -170.55 kJ/mol.", "Measured: optical gap 1.0 eV (298 K).", "Measured: optical gap 1.0 eV (pyrite, polycrystal).", "Measured: volume 17.42 Å³/atom (diffraction).", "Measured: volume 17.41 Å³/atom (diffraction)."], "notes_on_the_results": {"notes": ["With a gap as narrow as this crystal's, r²SCAN can put the wrong valley lowest, as it does in Ge.", "Through its 6 Se, Ru shares corners with 12 Ru (Ru–Se–Ru 116°).", "Another structure of this formula, one built by analogy with a form of FeSe₂, in space group Pnnm, lies 13 meV per atom above the crystal.", "The relaxed crystal is itself among the listed phases, one from the Materials Project, and the Materials Project or the COD lists a sample in its space group.", "No moments survive from a start with parallel spins.", "The band gap is indirect, from a point near k = (0.41, 0, 0) to Γ. The least direct gap lies at Γ. Here k is in the reciprocal axes of the conventional cell.", "At its size, the gap in r²SCAN is typically 20 to 40% too narrow, by our tests, and can be under half the real one."]}, "run_times": {"relaxation_and_ground_state": ["r²SCAN single point, 3 runs (12 atoms): from 6 s (256 k-points) to 10 s (54 k-points, spin-polarised) on 4 vCPUs, summing to 25 s.", "r²SCAN relaxation (12 atoms, 5×5×5 k-mesh, 5 steps): 10 s on 4 vCPUs (Intel Xeon).", "r²SCAN single point with band energies, 2 runs (12 atoms, 108 k-points): 8 s (bands at 15 k-points) and 12 s (bands at 66 k-points) on 4 vCPUs (Intel Xeon).", "Together these used 3.7 vCPU-minutes."]}}